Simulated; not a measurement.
{"formula": "Ba2CuTaS5", "space_group": "Cmc2_1", "property": "relaxed structure and formation energy", "method": {"name": "r²SCAN", "program": "dft", "known_error": "On compounds other than oxides and halides in our tests, it missed measured formation enthalpies by 0.06 eV per atom and volumes by 1.6% on average. Its competing phases and elements may have used any of our builds. Put on one zero, their energies agreed within 0.13 meV per atom in nine of ten, but about one magnetic run in fifty ended in another state."}, "notes": ["A learned potential took the relaxation's first steps, and DFT finished it. No distortion of lower symmetry was looked for, except any that an order of spins or orbitals brings, so the crystal may be unstable against one.", "The values with spin–orbit coupling rest on a further run, with no atom moved. All the others leave it out.", "The hull is built from a list of measured and predicted phases of these elements, in the same method. Most of those were relaxed by a learned potential and then loosely by DFT, which in a few left the potential's cell as it was.", "In our tests the cohesive energies of 22 transition metals missed by 0.4 eV per atom on average, and a compound carries its elements' errors in proportion.", "A label such as Ba1 counts that element's sites, in the structure's order.", "The formation energy is relative to bcc Ba, fcc Cu, bcc Ta and orthorhombic S₈.", "Our list of phases has no other structure of this formula, so none was compared.", "r²SCAN puts Cu's and Ag's filled d levels too high, so such a compound's gap is typically 0.6 to 1.1 eV too narrow, and can close."], "caution": "Some of these results are doubtful; see the notes after them.", "structure": {"cell": {"a": 3.854, "b": 17.983, "c": 12.485}, "sites": [["Ba", "4a", 0, 0.1138, 0], ["Ba", "4a", 0, 0.1227, 0.3754], ["Cu", "4a", 0, 0.4208, 0.2488], ["Ta", "4a", 0, 0.1986, 0.677], ["S", "4a", 0, 0.0684, 0.6463], ["S", "4a", 0, 0.2896, 0.0452], ["S", "4a", 0, 0.3004, 0.3135], ["S", "4a", 0, 0.3358, 0.6838], ["S", "4a", 0, 0.4946, 0.3962]], "relaxed_in": "r²SCAN", "before_relaxation": {"source": "a calculated one from the Alexandria database", "space_group": "Cmc2_1", "cell": {"a": 3.873, "b": 18.181, "c": 12.527}, "sites": [["Ba", "4a", 0, 0.1152, 0], ["Ba", "4a", 0, 0.1223, 0.377], ["Cu", "4a", 0, 0.4197, 0.25], ["Ta", "4a", 0, 0.199, 0.6781], ["S", "4a", 0, 0.0695, 0.6471], ["S", "4a", 0, 0.2895, 0.0463], ["S", "4a", 0, 0.2995, 0.3148], ["S", "4a", 0, 0.3355, 0.6847], ["S", "4a", 0, 0.4938, 0.3971]]}}, "values": {"formation_energy_eV_per_atom": -1.546, "energy_above_hull_meV_per_atom": 82, "cohesive_energy_eV_per_atom": 4.96, "band_gap_eV": 0.0, "states_at_fermi_level_per_eV_per_atom": 0.1, "unenhanced_sommerfeld_coefficient_mJ_per_K2_per_mol_of_atoms": 0.24, "density_g_per_cm3": 5.21, "volume_Å3_per_atom": 24.04, "magnetic_order": "none", "formation_energy_with_spin_orbit_eV_per_atom": -1.544, "band_gap_with_spin_orbit_eV": 0.0, "states_at_fermi_level_with_spin_orbit_per_eV_per_atom": 0.1, "dimensions_of_bonding": 3, "is_polar": true, "nearest_neighbours_Å": {"Cu–S": 2.27, "Ta–S": 2.37, "Ba–S": 3.02}, "neighbours": {"Ba1": "8 S at 3.03 to 3.75 Å and 2 Cu at 3.73 Å [1 more S at 4.49 Å]", "Ba2": "8 S at 3.02 to 3.52 Å", "Cu": "4 S (1 at 2.27, 1 at 2.31 and 2 at 2.32 Å) and 2 Ta at 3.02 Å [CuS₄ tetrahedron, angles 105 to 114°]", "Ta": "6 S at 2.37 to 2.57 Å and 2 Cu at 3.02 Å [TaS₆ octahedron, angles 82 to 99°]", "S1": "2 Cu at 2.32 Å, 1 Ta at 2.37 Å and 2 Ba at 3.52 and 3.75 Å", "S2": "2 Ta at 2.54 Å (99° apart) and 3 Ba (1 at 3.21 and 2 at 3.27 Å)", "S3": "1 Cu at 2.31 Å, 2 Ta at 2.57 Å and 3 Ba (1 at 3.29 and 2 at 3.39 Å)", "S4": "1 Ta at 2.47 Å and 4 Ba (2 at 3.13 and 2 at 3.16 Å)", "S5": "1 Cu at 2.27 Å and 4 Ba (2 at 3.02 and 2 at 3.03 Å)"}, "shortest_distances_of_other_pairs_Å": {"Ba–Ba": 3.85, "Cu–Cu": 3.85, "Ta–Ta": 3.85}, "lowest_mixture_of_other_formulas": [{"formula": "Ba3Ta2S8", "space_group": "P2/m", "share_of_atoms": 0.481, "formation_energy_eV_per_atom": -1.817, "structure_is_from": "the Materials Project"}, {"formula": "Cu3TaS4", "space_group": "P-43m", "share_of_atoms": 0.296, "formation_energy_eV_per_atom": -0.722, "structure_is_from": "the Materials Project"}, {"formula": "BaS", "space_group": "Fm-3m", "share_of_atoms": 0.222, "formation_energy_eV_per_atom": -2.428, "structure_is_from": "the Materials Project"}], "energy_above_that_mixture_meV_per_atom": 82}, "notes_on_the_results": {"notes": ["The states at the Fermi level are averaged over about 0.1 eV. Its bands overlap so little that this average may be what gives it most of them, so they and the Sommerfeld coefficient are only rough.", "Through its 8 S, Ba1 shares faces with 3 Ba, edges with 3 Ba, 2 Cu and 3 Ta, and corners with 4 Ba, 2 Cu and 3 Ta. Through its 8 S, Ba2 shares faces with 3 Ba and 1 Ta, edges with 3 Ba and 2 Ta, and corners with 4 Ba, 5 Cu and 2 Ta. Through its 4 S, Cu shares edges with 2 Ba and 2 Ta, and corners with 7 Ba and 2 Cu (Cu–S–Cu 112°). Through its 6 S, Ta shares a face with 1 Ba, edges with 5 Ba, 2 Cu and 2 Ta, and corners with 5 Ba.", "No lower state came from starting with parallel spins.", "Any gap is under 0.05 eV, as the valence and conduction bands touch or nearly do.", "With spin–orbit coupling it has no gap, as the valence and conduction bands touch. Without it there is none, as they touch."]}, "run_times": {"relaxation_and_ground_state": ["The learned potential PET-MAD, first guess at the structure, which DFT may not use (18 atoms): 15 s on 4 vCPUs (AMD EPYC).", "r²SCAN single point, 2 runs (18 atoms): 29 s (24 k-points, spin-polarised) and 29 s (80 k-points, light settings) on 4 vCPUs (AMD EPYC).", "r²SCAN single point, 3 runs (18 atoms): from 17 s (80 k-points, spin-polarised, light settings) to 24 s (240 k-points) on 16 vCPUs (AMD EPYC), summing to 65 s.", "r²SCAN relaxation (18 atoms, 80 k-points, 8 steps): 27 s on 16 vCPUs (AMD EPYC).", "r²SCAN single point with band energies, 3 runs (18 atoms, 120 k-points): from 24 s (bands at 28 k-points) to 34 s (bands at 42 k-points) on 16 vCPUs (AMD EPYC), summing to 92 s.", "r²SCAN single point with density of states (18 atoms, 81 k-points, 648-point k-mesh for the density of states): 46 s on 16 vCPUs (AMD EPYC).", "r²SCAN+SOC single point with density of states (18 atoms, 81 k-points, 648-point k-mesh for the density of states): 2.0 min on 16 vCPUs (AMD EPYC).", "r²SCAN+SOC single point with band energies (18 atoms, 81 k-points, bands at 14 k-points): 51 s on 16 vCPUs (AMD EPYC).", "Together these used 1.9 vCPU-hours."]}}